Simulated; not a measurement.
{"formula": "MgZn2F6", "space_group": "P4_2/mnm", "property": "lattice thermal conductivity", "of": {"temperature_K": 600}, "method": {"name": "the phonons' Boltzmann equation with three-phonon, four-phonon and isotope scattering, and wave-like tunnelling between branches, on forces from r²SCAN", "program": "The DFT code, phono3py 4.13 and FourPhonon 1.3, with our own scripts for the force constants", "known_error": "In our tests near 300 K, some in PBEsol, crystals that were too anharmonic for this method or had imaginary modes came out at 0.3 to 4 times the measured value."}, "notes": ["Mg and Zn are ordered here on sites with like surroundings, over which a real sample may mix them at random. The conductivity is the ordered model's. Scattering by disorder is left out, so the disordered alloy's may be several times lower, above all where it mixes unlike masses.", "An element's sites are numbered in the order in which the structure lists them.", "Wavevectors q are in the reciprocal axes of the conventional cell.", "The remaining notes are on the crystal's structure and ground state.", "The gap of a halide in r²SCAN is typically 25 to 35% too narrow, by our tests."], "caution": "Some of these results are doubtful; see the notes after them.", "values": {"conductivity_W_per_m_K": null}, "structure": {"cell": {"a": 4.677, "c": 9.3}, "sites": [["Mg", "2a", 0, 0, 0], ["Zn", "4e", 0, 0, 0.3336], ["F", "4f", 0.2996, 0.2996, 0], ["F", "8j", 0.3046, 0.3046, 0.3365]], "relaxed_in": "r²SCAN", "starting_structure": "a calculated one from the Alexandria database"}, "ground_state": {"method": "r²SCAN", "program": "dft", "energy_above_hull_meV_per_atom": 2, "magnetic_order": "none"}, "notes_on_the_results": {"notes": ["The conductivity isn't settled, since in displacements as large as thermal motion's at 600 K the cubic forces are 31.1% of the harmonic ones, and we trust force constants of the lattice at rest only up to 30%. Its phonons' widths are on average 6.2% of their frequencies. The fitted force constants give no imaginary phonon.", "The solution itself came to 3.72 W/(m K), as a mean over directions. That and the figures below may be far off, and count as no values. In our tests, crystals that were too anharmonic mostly came out at 0.4 to 0.9 times their measured conductivities, but CuI at 4 times. The force constants were fitted to the forces in 66 randomly displaced supercells, with Born charges found by perturbation theory with r²SCAN.", "By direction, the solution came to 3.47 W/(m K) in the plane of a and b, and 4.21 along c.", "The heat capacity is 3.51 MJ/(m³ K). In displacements as large as classical thermal motion's, the cubic forces are 31% of the harmonic ones. The strongest bonds set that figure, which says little of a loosely held atom. Over all the modes, most of which carry little heat, the phonons' widths are on average 6.2% of their frequencies. Four-phonon collisions make 16% of the scattering of those that carry the heat.", "Half of the heat is carried by phonons below 78 cm⁻¹, and nine tenths below 208, in a spectrum that reaches 554. Half is carried by free paths of over 8.5 nm, in modes that hold 1.4% of the heat capacity. Half is carried by phonons that are faster than 3.0 km/s, and half by those that live longer than 2.5 ps. These medians follow whichever modes still carry the heat, so more scattering can raise them.", "By frequency, in steps of 50 cm⁻¹ from zero, the shares of the heat are 27, 38, 18, 6, 5 and 2%, with 4% above 300. By branch, counted from the lowest at each wavevector, the first 6 carry 28, 17, 16, 4, 4 and 4%, and the other 48 together 27%.", "These are the 8 modes with the largest shares of the heat on this mesh of 405 wavevectors, each with its number of equivalent wavevectors, its frequency, speed and lifetime, and their joint share: branch 3 at q = (1/9, 0, 1/5), ×8, 66 cm⁻¹, 6.1 km/s, 4.5 ps, 3.6%; branch 1 at q = (1/9, 0, 1/5), ×8, 32 cm⁻¹, 3.0 km/s, 18 ps, 3.6%; branch 3 at q = (1/9, 0, 0), ×4, 44 cm⁻¹, 5.4 km/s, 8.1 ps, 3.2%; branch 3 at q = (0, 0, 1/5), ×2, 48 cm⁻¹, 6.7 km/s, 12 ps, 3.1%; branch 1 at q = (1/9, 0, 0), ×4, 25 cm⁻¹, 3.1 km/s, 19 ps, 2.4%; branch 1 at q = (2/9, 1/9, 0), ×8, 50 cm⁻¹, 4.9 km/s, 4.8 ps, 2.0%; branch 1 at q = (2/9, 1/9, 1/5), ×16, 51 cm⁻¹, 3.4 km/s, 5.3 ps, 2.0%; branch 2 at q = (1/9, 0, 1/5), ×8, 41 cm⁻¹, 3.9 km/s, 5.8 ps, 1.9%. The modes nearest Γ also stand for the longer waves that the mesh misses, so their shares, and those of the lowest frequencies, depend on the mesh. The four-phonon rates are sampled at random, so the lifetime and share of a mode that is scattered mostly that way can be far off.", "It would be 15% higher without four-phonon scattering, 1% higher with one isotope of each element, and the same by relaxation times. Tunnelling between modes gives 23% of it, or 0.84 W/(m K), which is left out of the shares of the heat above. Our own correction for the longest sound waves, which phono3py's mesh samples poorly, gives 9% of the conductivity. In grains of 100 nm, whose walls scatter every phonon, it is 3.29 W/(m K), or 88% as much. That includes 0.85 W/(m K) of tunnelling, which was calculated again with the walls' scattering added to the modes' widths. Of the heat in those grains, tunnelling aside, half is carried below 85 cm⁻¹ and nine tenths below 220, and the lowest three branches carry 56%. With tunnelling, the conductivity within such a grain is 3.10 W/(m K) along a, 3.10 along b and 3.66 along c. Tunnelling isn't calculated again for the mean values without four-phonon scattering and with one isotope of each element, but is held at 0.84 W/(m K).", "By the fitted force constants, the lowest optical mode at Γ is 65 cm⁻¹, moving the atoms mostly perpendicular to c, with 100% of its kinetic energy on F (66% on F2 and 34% on F1); and the lowest mode of the waves that double the cell, at Z, is 55 cm⁻¹, moving the atoms mostly perpendicular to c, with 56% of its kinetic energy on Zn and 36% on F (24% on F2 and 12% on F1). A mode can be low because its atoms are heavy, so these shares needn't show which atom is held most loosely.", "At 600 K its phonons are strongly damped. Heat then also shifts their frequencies, which is left out, and can change the value by a third or more.", "A separate calculation of its harmonic spectrum, by frozen waves, found no imaginary mode at its own wavevectors."]}, "run_times": {"this_property": ["Drawing of randomly displaced supercells: 2 s on 4 vCPUs (AMD EPYC).", "r²SCAN single point, 20 runs: from 13 s to 20 s (both of those: 54 atoms, 2×2×2 k-mesh) on 4 vCPUs (AMD EPYC), summing to 5.2 min.", "r²SCAN single point, 50 runs: from 7 s (72 atoms, 6 k-points) to 18 s (90 atoms, 2×2×2 k-mesh) on 16 vCPUs (AMD EPYC), summing to 9.7 min.", "r²SCAN DFPT permittivity and Born charges with their ground state (18 atoms, 75 k-points, further k-points of its own for the field's response): 9 s on 16 vCPUs (AMD EPYC).", "phono3py and FourPhonon, phonon Boltzmann transport with three-phonon scattering and randomly sampled four-phonon processes, after a fit of force constants to given forces (18 atoms, 405 three-phonon q-points): 2.6 min on 16 vCPUs (AMD EPYC).", "Together these used 3.7 vCPU-hours."]}}